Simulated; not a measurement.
{"formula": "Ni5CuAl2", "space_group": "I4/mmm", "property": "relaxed structure and formation energy", "method": {"name": "r²SCAN", "program": "dft", "known_error": "On magnetic metals in our tests, it missed measured formation enthalpies by 0.08 eV per atom and volumes by 2% on average. Its competing phases and elements may have used any of our builds. Put on one zero, their energies agreed within 0.13 meV per atom in nine of ten, but about one magnetic run in fifty ended in another state."}, "notes": ["A learned potential took the relaxation's first steps, and DFT finished it. No distortion of lower symmetry was looked for, except any that an order of spins or orbitals brings, so the crystal may be unstable against one.", "The hull is built from a list of measured and predicted phases of these elements, in the same method. Most of those were relaxed by a learned potential and then loosely by DFT, which in a few left the potential's cell as it was.", "In our tests the cohesive energies of 22 transition metals missed by 0.4 eV per atom on average, and a compound carries its elements' errors in proportion.", "The states at the Fermi level are averaged over about 0.1 eV.", "A label such as Ni1 counts that element's sites, in the structure's order.", "The formation energy is relative to ferromagnetic fcc Ni, fcc Cu and fcc Al.", "Our list of phases has no other structure of this formula, so none was compared."], "caution": "Some of these results are doubtful; see the notes after them.", "values": {"formation_energy_eV_per_atom": -0.399, "energy_above_hull_meV_per_atom": 7, "cohesive_energy_eV_per_atom": 4.69, "band_gap_eV": 0.0, "states_at_fermi_level_per_eV_per_atom": 0.49, "unenhanced_sommerfeld_coefficient_mJ_per_K2_per_mol_of_atoms": 1.17, "density_g_per_cm3": 7.7, "volume_Å3_per_atom": 11.08, "magnetic_order": "ferromagnetic", "kind_of_order_is_decided_in_this_method": true, "net_moment_μB_per_formula_unit": 0.74, "dimensions_of_bonding": 3, "is_polar": false, "nearest_neighbours_Å": {"Ni–Al": 2.49, "Ni–Cu": 2.49, "Ni–Ni": 2.49}, "neighbours": {"Ni1": "8 Ni at 2.49 Å and 4 Al at 2.53 Å [cuboctahedron]", "Ni2": "2 Cu at 2.49 Å, 4 Al at 2.49 Å and 6 Ni (2 at 2.49 and 4 at 2.53 Å) [cuboctahedron]", "Cu": "8 Ni at 2.49 Å and 4 Al at 2.53 Å [cuboctahedron]", "Al": "10 Ni (8 at 2.49 and 2 at 2.53 Å) and 2 Cu at 2.53 Å [cuboctahedron]"}, "shortest_distances_of_other_pairs_Å": {"Al–Al": 3.46}, "lowest_mixture_of_other_formulas": [{"formula": "Ni3Al", "space_group": "Pm-3m", "share_of_atoms": 0.5, "formation_energy_eV_per_atom": -0.424, "structure_is_from": "the Materials Project"}, {"formula": "Ni2CuAl", "space_group": "P4/mmm", "share_of_atoms": 0.5, "formation_energy_eV_per_atom": -0.387, "structure_is_by_analogy": true}], "energy_above_that_mixture_meV_per_atom": 7}, "structure": {"cell": {"a": 5.064, "c": 6.911}, "sites": [["Ni", "2a", 0, 0, 0], ["Ni", "8f", 0.25, 0.25, 0.25], ["Cu", "2b", 0, 0, 0.5], ["Al", "4c", 0, 0.5, 0]], "relaxed_in": "r²SCAN", "before_relaxation": {"source": "a calculated one from the Alexandria database", "space_group": "I4/mmm", "cell": {"a": 5.113, "c": 7.002}, "sites": [["Ni", "2a", 0, 0, 0], ["Ni", "8f", 0.25, 0.25, 0.25], ["Cu", "2b", 0, 0, 0.5], ["Al", "4c", 0, 0.5, 0]]}}, "notes_on_the_results": {"notes": ["The relaxed crystal is itself among the listed phases, one from Alexandria.", "DFT often gives a metal weak moments that the real one lacks, so this one's may not be real."]}, "run_times": {"relaxation_and_ground_state": ["The learned potential PET-OMat, first guess at the structure, which DFT may not use (8 atoms): 11 s on 4 vCPUs (AMD EPYC).", "r²SCAN single point, 11 runs: from 6 s (8 atoms, 7×7×7 k-mesh, light settings) to 45 s (16 atoms, 192 k-points, spin-polarised, light settings) on 4 vCPUs, summing to 3.4 min.", "r²SCAN relaxation (8 atoms, 432 k-points, spin-polarised, 5 steps): 12 s on 16 vCPUs (AMD EPYC).", "r²SCAN single point with band energies (8 atoms, 10×10×10 k-mesh, bands at 215 k-points, spin-polarised): 16 s on 16 vCPUs (AMD EPYC).", "Together these used 22 vCPU-minutes."]}}